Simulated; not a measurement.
{"formula": "Ca3Ni2Si4O14", "space_group": "C2/c", "property": "Bader charges", "method": {"name": "r²SCAN+U (U = 2.4 eV on Ni), with Bader's analysis of the density", "program": "our DFT code", "known_error": "In our tests on over 100 crystals, our DFT code's and VASP's mean charges of an element differed by 0.01 e in the median, and by about 0.3 e at most, in perchlorates, where our DFT code's match a calculation with all the electrons."}, "notes": ["Sites are numbered by element in the order of the structure's list, and are given only where an element's atoms differ by 0.05 e or more.", "A Bader charge is not an oxidation state: in a salt it's usually smaller, and in an alloy it also counts how the atoms share the space.", "Our own script averages the atoms' charges, and gives any maximum of the density on a bond between two like atoms of a non-metal or metalloid to those atoms.", "The remaining notes are on the crystal's structure and ground state.", "In our tests on oxides, the gap in r²SCAN with a U missed measured ones by 0.5 eV on average, and was about as often too wide as too narrow.", "r²SCAN+U can choose the wrong magnetic order, or give one to a crystal that really has none."], "caution": "The crystal's structure or ground state is in some doubt; see the notes after the results.", "structure": {"cell": {"a": 16.836, "b": 7.502, "c": 9.923, "beta": 123.09}, "sites": [["Ca", "4e", 0, 0.3373, 0.25], ["Ca", "8f", 0.1982, 0.027, 0.4589], ["Ni", "4a", 0, 0, 0], ["Ni", "4e", 0, 0.7907, 0.25], ["Si", "8f", 0.1259, 0.3263, 0.6513], ["Si", "8f", 0.1735, 0.2966, 0.1527], ["O", "8f", 0.0546, 0.3992, 0.6977], ["O", "8f", 0.0644, 0.0339, 0.7173], ["O", "8f", 0.0833, 0.1924, 0.4993], ["O", "8f", 0.0992, 0.1682, 0.0094], ["O", "8f", 0.1634, 0.5045, 0.0911], ["O", "8f", 0.1803, 0.2907, 0.3196], ["O", "8f", 0.2231, 0.2598, 0.8214]], "relaxed_in": "r²SCAN+U (U = 2.4 eV on Ni)", "starting_structure": "a calculated one from the Materials Project"}, "values": {"mean_charges_e": {"Ca": 1.66, "Ni": 1.51, "Si": 3.31, "O": -1.52}, "charges_of_unlike_sites_e": {"O1": -1.5, "O2": -1.06, "O3": -1.52, "O4": -1.52, "O5": -1.69, "O6": -1.62, "O7": -1.7}, "mean_basin_volumes_Å3": {"Ca": 12.2, "Ni": 7.6, "Si": 2.8, "O": 14.3}}, "ground_state": {"method": "r²SCAN+U", "program": "our DFT code", "energy_above_hull_meV_per_atom": 34, "magnetic_order": "ferromagnetic", "kind_of_order_is_decided_in_this_method": false}, "notes_on_the_results": {"notes": ["The remaining notes are on the crystal's structure and ground state.", "The magnetic order is undecided, since the lowest states are too close to rank with confidence."]}, "run_times": {"this_property": ["Our DFT code, r²SCAN+U single point with Bader charges (46 atoms, 128 k-points, spin-polarised): 3.1 min on 16 vCPUs (AMD EPYC)."]}}